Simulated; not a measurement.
{"formula": "CaNiRhP2", "space_group": "I-4m2", "property": "Bader charges", "method": {"name": "r²SCAN, with Bader's analysis of the density", "program": "our DFT code", "known_error": "In our tests on over 100 crystals, our DFT code's and VASP's mean charges of an element differed by 0.01 e in the median, and by about 0.3 e at most, in perchlorates, where our DFT code's match a calculation with all the electrons."}, "notes": ["A Bader charge is not an oxidation state: in a salt it's usually smaller, and in an alloy it also counts how the atoms share the space.", "Our own script averages the atoms' charges, and gives any maximum of the density on a bond between two like atoms of a non-metal or metalloid to those atoms.", "Electrons between the atoms, as in an electride, count as an atom's unless the density has a maximum there."], "caution": "The crystal's structure or ground state is in some doubt; see the notes after the results.", "structure": {"cell": {"a": 3.942, "c": 9.593}, "sites": [["Ca", "2a", 0, 0, 0], ["Ni", "2c", 0, 0.5, 0.25], ["Rh", "2d", 0, 0.5, 0.75], ["P", "4e", 0, 0, 0.3827]], "relaxed_in": "r²SCAN", "starting_structure": "a calculated one from the Open Quantum Materials Database"}, "values": {"mean_charges_e": {"Ca": 1.38, "Ni": 0.12, "Rh": -0.37, "P": -0.56}, "mean_basin_volumes_Å3": {"Ca": 12.0, "Ni": 12.1, "Rh": 16.9, "P": 16.8}}, "ground_state": {"method": "r²SCAN", "program": "our DFT code", "energy_above_hull_meV_per_atom": 58, "magnetic_order": "antiferromagnetic", "kind_of_order_is_decided_in_this_method": false}, "notes_on_the_results": {"notes": ["The remaining notes are on the crystal's structure and ground state.", "The magnetic order is undecided, since the lowest states are too close to rank with confidence. DFT often gives a metal weak moments that the real one lacks, so this one's may not be real."]}, "run_times": {"this_property": ["Our DFT code, r²SCAN single point with Bader charges (10 atoms, 600 k-points, spin-polarised): 76 s on 4 vCPUs (AMD EPYC)."]}}